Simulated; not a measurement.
{"formula": "Ir2GaAl", "space_group": "P4/mmm", "property": "phonon-limited electrical resistivity", "method": {"name": "Harmonic phonons and their coupling to the electrons by linear response in PBEsol, with spin–orbit coupling, and then the Boltzmann equation, whose result our own script scales to the converged plasma energy", "program": "dft", "known_error": "In our tests on 16 heavy metals it gave 0.6 to 1.3 times the measured resistivities, and typically 0.85 times."}, "notes": ["Ga and Al are ordered here on sites with like surroundings, over which a real sample may mix them at random. The resistivity is the ordered model's. Scattering by disorder is left out, and can far outweigh the phonons', so the disordered alloy's may be many times higher.", "The mesh of phonons stands for a supercell 12 Å wide. The electrons' smearing of 0.4 eV, with which the phonons were calculated, can hide a weak charge-density wave. For the sums over the Fermi surface, the phonons and their coupling were interpolated onto a much denser mesh.", "The resistivity that is given without an axis is the inverse of the conductivity's mean over directions, the mean free path is a mean too, and the plasma energy a root mean square.", "In our tests on 19 superconductors, which were without spin–orbit coupling, λ in PBEsol missed the value inferred from experiment by a factor of 1.4 on average.", "It's in PBEsol since we don't run r²SCAN's linear response with spin–orbit coupling."], "caution": "Some of these results are doubtful; see the notes after them.", "structure": {"cell": {"a": 3.009, "c": 6.017}, "sites": [["Ir", "2g", 0, 0, 0.2522], ["Ga", "1c", 0.5, 0.5, 0], ["Al", "1d", 0.5, 0.5, 0.5]], "relaxed_in": "r²SCAN", "starting_structure": "a calculated one from the Alexandria database"}, "values": {"resistivity_300K_microohm_cm": 11, "resistivity_by_axis_300K_microohm_cm": {"a": 10, "c": 12}, "resistivity_rise_300K_percent_per_K": 0.35, "resistivity_77K_microohm_cm": 2.1, "resistivity_of_8nm_wire_along_best_of_three_axes_300K_microohm_cm": 42, "current_weighted_mean_free_path_300K_nm": 27, "drude_lifetime_300K_fs": 24, "electronic_thermal_conductivity_by_wiedemann_franz_300K_W_per_m_K": 67, "plasma_energy_eV": 4.3, "plasma_energy_by_axis_eV": {"a": 4.4, "c": 4.1}, "root_mean_square_fermi_speed_1e6_m_per_s": 0.63, "states_of_both_spins_at_fermi_level_per_eV_per_atom": 0.25, "electron_phonon_coupling_lambda": 0.19, "transport_electron_phonon_coupling": 0.18, "phonon_energy_below_which_half_of_the_transport_coupling_lies_meV": 11, "phonon_energy_below_which_half_of_the_resistivity_at_77K_lies_meV": 10}, "ground_state": {"method": "r²SCAN", "program": "dft", "energy_above_hull_meV_per_atom": 11, "magnetic_order": "none"}, "notes_on_the_results": {"notes": ["The values aren't for the structure given, but for the one to which it relaxes again in PBEsol without spin–orbit coupling, where its volume is 0.5% smaller.", "In μΩ cm, the resistivity is 1207 times the transport coupling, λ_tr, over the square of the plasma energy in eV, times 0.97 for how fully 300 K excites the phonons, and times 0.98 for the rest: the current favours the states that scatter least, and the bands change within kT of the Fermi level. The rise with temperature and the value at 77 K are by Ziman's formula, which at 77 K lay 10 to 80% above the full Boltzmann equation in our tests.", "The wire is a square one along a, the best of three directions at right angles, whose walls scatter every electron diffusely. Wires in other directions may differ: in our two tests on cubic metals, they gave up to 7% more in NiAl, and about twice as much in ReO₃.", "The mean free path isn't scaled to the converged plasma energy, and its convergence with the mesh for the Fermi surface wasn't checked. With an eighth of the points on the mesh for the Fermi surface, the resistivity comes out 4% lower, and changes by up to 4% along single directions, and the wire's differs by 1%. The full mesh's density of states is within 3% of the converged one. The phonons' own mesh wasn't refined."]}, "run_times": {"this_property": ["PBEsol single point (4 atoms, 192 k-points): 4 s on 4 vCPUs (Intel Xeon).", "PBEsol relaxation, 2 runs (4 atoms): 11 s (648 k-points, 4 steps) and 25 s (3,872 k-points, 5 steps) on 4 vCPUs (Intel Xeon).", "PBEsol+SOC DFPT electron–phonon coupling with its ground state, Boltzmann resistivity and Eliashberg equations (4 atoms, 864 k-points, 32-point q-mesh, 10,976-point fine k- and q-mesh): 16 min on 60 vCPUs (Intel Xeon).", "Together these used 16 vCPU-hours."]}}